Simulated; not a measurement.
{"formula": "HfCo7", "space_group": "P4/mmm", "property": "electric field gradients and quadrupole couplings", "method": {"name": "r²SCAN", "program": "dft", "known_error": "In our tests on 74 crystals, none a known magnet or with a U, 83 quadrupole couplings lay typically 10% from the measured ones, but small ones can be far off, and in four salts with nearly degenerate d orbitals Fe's Mössbauer splittings were mostly 1.6 to 3 times too large."}, "notes": ["The gradients are for atoms at rest. Vzz is the tensor's principal value of largest size. A coupling is the size of eQVzz/h, for the isotope's tabulated quadrupole moment Q (Stone, IAEA, INDC(NDS)-0833, 2021). A site's number counts its element's sites in the structure's order.", "Spin–orbit coupling is left out, which can move the gradients at and beside Hf. In our tests it moved some heavy elements' by next to nothing, and Bi's in Bi₂Se₃ by over half.", "The gradients are those of the magnetic state, whose order, uneven filling of the orbitals or slight distortion can give a site a gradient or an asymmetry that the structure's symmetry forbids. Where it makes a site's atoms differ, the largest is given. An NQR line leaves out the hyperfine field of that order, which would split it.", "The remaining notes are on the crystal's structure and ground state.", "r²SCAN puts the magnetic metals Cr, Fe and Co too low in energy beside many of their compounds, so one that has been made can seem unstable, most of all where that element is among its competing phases.", "r²SCAN can give a metal moments that are too large, or that the real one lacks, and can choose the wrong order."], "caution": "Some of these results are doubtful; see the notes after them.", "values": {"sites": {"Hf": {"Vzz_1e21_V_per_m2": -5.62, "asymmetry": 0.0, "isotope": "177Hf", "quadrupole_coupling_size_MHz": 458, "highest_NQR_line_MHz": 98.2}, "Co1": {"Vzz_1e21_V_per_m2": 2.17, "asymmetry": 0.0, "Vzz_axis": "along c", "isotope": "59Co", "quadrupole_coupling_size_MHz": 22.1, "highest_NQR_line_MHz": 4.73}, "Co2": {"Vzz_1e21_V_per_m2": -2.26, "asymmetry": 0.22, "Vzz_axis": "at right angles to c (towards a neighbouring Hf)", "isotope": "59Co", "quadrupole_coupling_size_MHz": 22.9, "highest_NQR_line_MHz": 4.88}, "Co3": {"Vzz_1e21_V_per_m2": 0.52, "asymmetry": 0.14, "Vzz_axis": "at right angles to c", "isotope": "59Co", "quadrupole_coupling_size_MHz": 5.23, "highest_NQR_line_MHz": 1.12}}}, "structure": {"cell": {"a": 5.158, "c": 3.57}, "sites": [["Hf", "1a", 0, 0, 0], ["Co", "1c", 0.5, 0.5, 0], ["Co", "2f", 0, 0.5, 0], ["Co", "4k", 0.2664, 0.2664, 0.5]], "relaxed_in": "r²SCAN", "starting_structure": "a calculated one from the Alexandria database"}, "ground_state": {"method": "r²SCAN", "program": "dft", "energy_above_hull_meV_per_atom": 126, "magnetic_order": "ferromagnetic"}, "notes_on_the_results": {"notes": ["By Löwdin's projections, Co1's d orbitals hold 7.72 electrons, and dxy + dx²−y² − (dxz + dyz)/2 − dz² is +0.07, with z along the axis of Vzz; Co2's d orbitals hold 7.79 electrons, and dxy + dx²−y² − (dxz + dyz)/2 − dz² is −0.20, with z along the axis of Vzz; Co3's d orbitals hold 7.81 electrons, and dxy + dx²−y² − (dxz + dyz)/2 − dz² is 0.00, with z along the axis of Vzz. These counts move charge from anions to cations, so they compare only between sites with like neighbours, and to about 0.03 electron. A positive imbalance makes Vzz more positive, but uneven p orbitals, which aren't counted, often outweigh it.", "At Hf, a coarser mesh of k-points may change the gradient by up to a quarter, or by 0.04 × 10²¹ V/m² where it is small."]}, "run_times": {"this_property": ["r²SCAN single point with electric field gradients, 2 runs (8 atoms, spin-polarised): 29 s (1,944 k-points) and 60 s (3,872 k-points) on 16 vCPUs (AMD EPYC).", "r²SCAN single point (8 atoms, 882 k-points, spin-polarised): 2.7 min on 4 vCPUs (Intel Xeon).", "Together these used 34 vCPU-minutes."]}}